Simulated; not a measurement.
{"formula": "Sr2LaGaO5", "space_group": "Fmmm", "property": "elastic stiffness", "method": {"name": "r²SCAN, from the stresses under strains of about 1% with the atoms relaxed, at 0 K", "program": "dft", "known_error": "In our tests of r²SCAN on semiconductors and insulators without moments, the bulk modulus was typically 6% from the measured one (167 crystals), and the shear modulus 4%, mostly too high (57)."}, "notes": ["The constants are the independent ones, in Voigt's notation, with x along a and y in the plane of a and b.", "The first three moduli are a polycrystal's, as Hill's means of Reuss's and Voigt's bounds, and they give the sound speeds and the Debye temperature. The hydrostatic bulk modulus is a single crystal's, in the limit of zero pressure. The minimum conductivity is Cahill's estimate of what vibrations alone would carry in the same solid fully disordered, at high temperature, and isn't the crystal's.", "An elastically stable crystal can still have unstable vibrations.", "The remaining notes are on the crystal's structure and ground state.", "The gap in r²SCAN is typically 20 to 30% too narrow, by our tests."], "structure": {"cell": {"a": 9.583, "b": 9.702, "c": 11.353}, "sites": [["Sr", "8f", 0.25, 0.25, 0.25], ["Sr", "8g", 0.1734, 0, 0], ["La", "8h", 0, 0.3208, 0], ["Ga", "8i", 0, 0, 0.2486], ["O", "8e", 0.25, 0.25, 0], ["O", "16m", 0, 0.1474, 0.1463], ["O", "16n", 0.1429, 0, 0.356]], "relaxed_in": "r²SCAN", "starting_structure": "a calculated one from the Materials Project"}, "values": {"bulk_modulus_GPa": 107, "shear_modulus_GPa": 60.0, "young_modulus_GPa": 152, "poisson_ratio": 0.26, "elastically_stable": true, "elastic_constants_GPa": {"C11": 157, "C12": 58.1, "C13": 78.4, "C22": 187, "C23": 79.5, "C33": 201, "C44": 65.8, "C55": 70.2, "C66": 57.3}, "density_g_per_cm3": 5.84, "hydrostatic_bulk_modulus_GPa": 106, "bulk_modulus_bounds_GPa": [106, 108], "shear_modulus_bounds_GPa": [59.4, 60.5], "universal_anisotropy_index": 0.12, "bulk_over_shear_modulus": 1.79, "young_moduli_along_x_y_z_GPa": [121, 150, 146], "linear_compressibilities_along_x_y_z_per_TPa": [4.15, 3.16, 2.11], "longitudinal_sound_speed_km_per_s": 5.66, "transverse_sound_speed_km_per_s": 3.21, "mean_sound_speed_km_per_s": 3.56, "debye_temperature_K": 434, "minimum_lattice_thermal_conductivity_W_per_m_K": 1.1}, "ground_state": {"method": "r²SCAN", "program": "dft", "energy_above_hull_meV_per_atom": 4, "magnetic_order": "none"}, "run_times": {"this_property": ["r²SCAN relaxation in a fixed cell for the elastic constants, 7 runs (18 atoms, 75 k-points): from 24 s (4 steps) to 98 s (5 steps) on 4 vCPUs, summing to 6.3 min."]}}